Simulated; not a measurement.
{"formula": "Ba2SnGeSe5", "space_group": "Cmc2_1", "property": "orbital make-up of the electronic states", "method": {"name": "r²SCAN+rVV10, with Löwdin's projections of the states", "program": "our DFT code", "known_error": "In our tests on 61 crystals, our DFT code and VASP agreed within 0.05 eV on a centre and 1 point on a share nine times in ten, but another choice of orbitals often changes a share by 10 to 60% of itself, and typically moves a centre by 0.1 eV, or by 0.3 for an early metal's d and 0.7 for a metal's p."}, "notes": ["Our DFT code projects the states on free atoms' orbitals, made orthogonal by Löwdin's method, and our own script averages over energy, so counts and shares are approximate.", "A shell's centre is the mean energy of the middle 80% of its filled states, over all its element's atoms, and its marks are the means around their 10% and 90% points. Its count includes its share of the bonds, so a formally empty shell has one too.", "Energies are from the Fermi level, and states are counted down to −17 eV. A shell may have gaps between its marks, so its centre is a mean and needn't be a level. Weight in a distant band can pull a mark far out, and the centre too.", "Densities of states are of both spins, and are converged to about 5%, except beside narrow peaks and in dips. Those at the Fermi level are averaged over about 0.1 eV, so beside a steep edge they take in its tail.", "The rest of the states lies in shells that aren't named, such as most elements' outer s, or in no orbital, as between the atoms. Most metals' empty p shells aren't projected on, so their neighbours' counts and shares take in part of that weight.", "The empty d shell of Ba is projected on for the shares, and not for the counts.", "The d shell of Ba is wide enough to take in part of the neighbours' states, so its weight at the Fermi level can be too high.", "These states are calculated without spin–orbit coupling, which would split Ba 5p, Se 4p and Sn 5p."], "values": {"filled_shells": {"Ba 5p": {"electrons_per_atom": 6.0, "centre_eV": -12.93, "lower_mark_eV": -13.7, "upper_mark_eV": -12.0}, "Sn 5s": {"electrons_per_atom": 1.8, "centre_eV": -5.71, "lower_mark_eV": -9.3, "upper_mark_eV": -0.3}, "Sn 5p": {"electrons_per_atom": 1.8, "centre_eV": null, "lower_mark_eV": null, "upper_mark_eV": -1.8}, "Ge 4s": {"electrons_per_atom": 1.4, "centre_eV": -9.38, "lower_mark_eV": -14.5, "upper_mark_eV": -4.2}, "Ge 4p": {"electrons_per_atom": 2.2, "centre_eV": null, "lower_mark_eV": null, "upper_mark_eV": -2.2}, "Se 4p": {"electrons_per_atom": 4.8, "centre_eV": -2.5, "lower_mark_eV": -5.2, "upper_mark_eV": -1.3}}, "states_at_the_fermi_level_per_eV_per_atom": 0.25, "mean_states_per_eV_per_atom_in_ranges_from_the_fermi_level": {"−1.5 to 0 eV": 0.37, "−0.3 to 0 eV": 0.31, "0 to 0.3 eV": 0.16, "0 to 1.5 eV": 0.12}, "shares_at_the_fermi_level_percent": {"Se 4p": 57, "Sn 5s": 22, "Ba 5d": 5, "Sn 5p": 5, "Ge 4p": 5, "Ge 4s": 3, "the rest": 5}, "states_at_the_fermi_level_per_eV_per_atom_of_its_element": {"Ba 5d": 0.055, "Sn 5s": 0.48, "Sn 5p": 0.1, "Ge 4s": 0.068, "Ge 4p": 0.1, "Se 4p": 0.25}}, "structure": {"cell": {"a": 4.332, "b": 18.647, "c": 13.192}, "sites": [["Ba", "4a", 0, 0.1196, 0], ["Ba", "4a", 0, 0.1276, 0.3554], ["Sn", "4a", 0, 0.205, 0.6502], ["Ge", "4a", 0, 0.4432, 0.263], ["Se", "4a", 0, 0.0267, 0.6765], ["Se", "4a", 0, 0.2942, 0.0089], ["Se", "4a", 0, 0.3204, 0.3149], ["Se", "4a", 0, 0.3472, 0.6759], ["Se", "4a", 0, 0.4963, 0.9205]], "relaxed_in": "r²SCAN+rVV10", "starting_structure": "a calculated one from the Alexandria database"}, "ground_state": {"method": "r²SCAN+rVV10", "program": "our DFT code", "energy_above_hull_meV_per_atom": 52, "magnetic_order": "none"}, "notes_on_the_results": {"notes": ["Part of Sn 5p lies far down, among the s bands, which pull its lower mark down to −12.8 eV, and can pull its centre too, which comes out at −4.23 eV, so neither is given as a value.", "Part of Ge 4p lies far down, among the s bands, which pull its lower mark down to −13.5 eV, and can pull its centre too, which comes out at −5.71 eV, so neither is given as a value.", "Within 1.5 eV of the Fermi level the density of states, per eV and atom and averaged over about 0.1 eV, is highest (1.24) at the lower end of that range. Within 1.5 eV of the Fermi level it is lowest (0.063) at +0.85 eV."]}, "run_times": {"this_property": ["Our DFT code, r²SCAN+rVV10 single point with density of states, 2 runs (18 atoms, 243 k-points, 1,280-point k-mesh for the density of states): 4.1 to 4.9 min each on 16 vCPUs (AMD EPYC).", "Of these, the runs added for the analysis of the shells (methods run: r²SCAN+rVV10) used 65 vCPU-minutes.", "Of these, the runs added for the analysis of the Fermi level (methods run: r²SCAN+rVV10) used 78 vCPU-minutes.", "A calculation may also rest on runs that weren't added for it."]}}